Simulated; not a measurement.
{"formula": "PtHg2", "space_group": "P4/mmm", "property": "relaxed structure and ground state", "method": {"name": "r²SCAN+D3", "program": "dft", "in_general": "The crystal is relaxed with density functional theory in a plane-wave PAW code, using r²SCAN+D3, with spin. That is r²SCAN, a meta-GGA functional, with the D3(BJ) correction for dispersion forces. DFT starts from a learned potential's guess (PET-MAD or PET-OMat) where that lies near the starting structure, and from the starting structure too where the guess goes far. A few collinear magnetic orders are tried wherever a moment survives, and the relaxation keeps the starting symmetry unless such an order lowers it. All this is at 0 K, for perfectly ordered crystals, without zero-point energy, spin–orbit coupling or a Hubbard U. D3 adds an attraction between pairs of atoms, whose strength goes by their elements and their numbers of neighbours. It is used with Becke–Johnson damping and without its three-body term. D4 has one, but its pair terms differ too, since they depend on charges and have other fitted numbers. In the binding between layers, chains or molecules, that difference outweighed the triples in about half of 38 crystals that we compared. For some elements the pairs' strength can change abruptly with the number of neighbours, which put steps of up to 75 meV per atom in the energies of their measured crystals as we scaled the cells. Such steps turned up with Cr, Mn, Fe, Co, Ni, Ge, Mo, Tc, Ru, Pd, In, Sn, W, Re, Tl and Pb, though seldom with some of them."}, "structure": {"cell": {"a": 4.729, "c": 2.946}, "sites": [["Pt", "1a", 0, 0, 0], ["Hg", "2e", 0, 0.5, 0.5]], "relaxed_in": "r²SCAN+D3", "starting_structure": "a measured one from the Crystallography Open Database", "before_relaxation": {"space_group": "P4/mmm", "cell": {"a": 4.687, "c": 2.913}, "sites": [["Pt", "1a", 0, 0, 0], ["Hg", "2e", 0, 0.5, 0.5]]}}, "values": {"volume_Å3_per_atom": 21.96, "density_g_per_cm3": 15.03, "formation_energy_eV_per_atom": -0.092, "band_gap_eV": 0.0, "magnetic_order": "none"}, "measured": ["Measured at an unlisted temperature: a = 4.687 Å and c = 2.913 Å (Monatshefte für Chemie 84, 211, 1953; COD 1523216). The relaxed volume is 3.0% larger."], "notes_on_the_results": {"notes": ["Relaxed PtHg₂: space group P4/mmm, 3 atoms in the primitive cell, 21.96 Å³ per atom, 15.03 g/cm³", "Neighbours: Pt has 8 Hg at 2.79 Å and 2 Pt at 2.95 Å. Hg has 4 Pt at 2.79 Å and 6 Hg (2 at 2.95 and 4 at 3.34 Å).", "Formation energy: −0.092 eV per atom, from fcc Pt (space group Fm-3m) and solid Hg (space group R-3m).", "Magnetism: no moments. No lower state came from starting with parallel spins.", "Band gap (r²SCAN+D3): none, so it is a metal. The density of states at the Fermi level, averaged over about 0.1 eV, is 0.30 per eV per atom."]}, "run_times": {"this_calculation": ["r²SCAN+D3 single point, 4 runs (3 atoms): from 2 s (504 k-points, light settings) to 10 s (504 k-points, spin-polarised, light settings) on 4 vCPUs (AMD EPYC), summing to 22 s.", "r²SCAN+D3 relaxation (3 atoms, 576 k-points, 5 steps): 15 s on 4 vCPUs (AMD EPYC).", "r²SCAN+D3 relaxation (3 atoms, 3,168 k-points, 6 steps): 13 s on 16 vCPUs (AMD EPYC).", "r²SCAN+D3 single point with band energies (3 atoms, 648 k-points, bands at 301 k-points): 7 s on 4 vCPUs (AMD EPYC).", "s-dftd3, D3 dispersion energies at several volumes (3 atoms): 1 s on 4 vCPUs (Intel Xeon).", "Together these used 6.5 vCPU-minutes."]}}